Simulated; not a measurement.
{"formula": "K2MnRh2S6", "space_group": "C2/m", "property": "magnetic ground state among collinear orders", "method": {"name": "r²SCAN", "program": "dft", "known_error": "On insulators without a U in our tests, it told rightly whether a magnet has a net moment or is an antiferromagnet in 124 of 135, missed measured ordered moments by 0.4 μB on average, and gave an order to 9 of 22 that really have none. Its competing phases and elements may have used any of our builds. Put on one zero, their energies agreed within 0.13 meV per atom in nine of ten, but about one magnetic run in fifty ended in another state."}, "notes": ["The moments are spins alone, and a site's is that within a sphere whose radius is about 0.4 of its atom's shortest bond.", "A label such as S1 counts that element's sites, in the structure's order.", "The nearest spins form triangles, whose three spins can't all be opposed. So a non-collinear order, which this search leaves out, may be lower."], "caution": "Some of these results are doubtful; see the notes after them.", "structure": {"cell": {"a": 6.143, "b": 10.659, "c": 7.497, "beta": 106.16}, "sites": [["K", "4g", 0, 0.1679, 0], ["Mn", "2c", 0, 0, 0.5], ["Rh", "4h", 0, 0.3326, 0.5], ["S", "4i", 0.2748, 0, 0.33], ["S", "8j", 0.2237, 0.1647, 0.6695]], "relaxed_in": "r²SCAN", "starting_structure": "a calculated one from the Alexandria database"}, "values": {"magnetic_order": "antiferromagnetic", "kind_of_order_is_decided_in_this_method": true, "net_moment_μB_per_formula_unit": 0.0, "site_moments_μB": {"Mn": [3.09, -3.09], "S1": [0.05, -0.05], "S2": [0.05, -0.05]}, "list_of_orders": [{"order": "the ground state's order (spins opposed in 2/3 of the Mn–Mn pairs at 6.15 Å and none at 7.50 Å)", "energy_meV_per_magnetic_atom": -2.7}, {"order": "spins opposed in 2/3 of the Mn–Mn pairs at 6.15 Å and all at 7.50 Å", "energy_meV_per_magnetic_atom": -2.6}, {"order": "spins opposed in none of the Mn–Mn pairs at 6.15 Å and all at 7.50 Å", "energy_meV_per_magnetic_atom": 0.0}, {"order": "parallel spins", "energy_meV_per_magnetic_atom": 0}]}, "ground_state": {"method": "r²SCAN", "program": "dft", "energy_above_hull_meV_per_atom": 0}, "notes_on_the_results": {"notes": ["By their coarse meshes of k-points, the list's energies can be several meV off.", "Spins are opposed in 2/3 of the Mn–Mn pairs at 6.15 Å and in none at 7.50 Å. The spins form alternating (110) layers, 5.2 Å apart. With its spins parallel, the net moment is 3.00 μB per formula unit, which counts the spin outside the spheres too.", "This is the lowest state found from six collinear starts. The list's distances and energies, per Mn, are from rougher runs with fewer k-points, on the structure relaxed from parallel spins. With the full k-points, and relaxed only where that promised a gain, this state lies 2.9 meV per Mn below parallel spins. Relaxing this order promised next to no gain, so its structure is the one to which the parallel start relaxed.", "Without a U, the gap in r²SCAN of a compound with moments on an open d shell can be several times too narrow."]}}